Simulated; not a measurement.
{"formula": "Y2Br2Cl", "space_group": "C2/m", "property": "Bader charges", "method": {"name": "r²SCAN+rVV10, with Bader's analysis of the density", "program": "our DFT code", "known_error": "In our tests on over 100 crystals, our DFT code's and VASP's mean charges of an element differed by 0.01 e in the median, and by about 0.3 e at most, in perchlorates, where our DFT code's match a calculation with all the electrons."}, "notes": ["Sites are numbered by element in the order of the structure's list, and are given only where an element's atoms differ by 0.05 e or more.", "A Bader charge is not an oxidation state: in a salt it's usually smaller, and in an alloy it also counts how the atoms share the space.", "Our own script averages the atoms' charges, and gives any maximum of the density on a bond between two like atoms of a non-metal or metalloid to those atoms."], "caution": "The crystal's structure or ground state is in some doubt; see the notes after the results.", "values": {"mean_charges_e": {"Y": 1.17, "Br": -0.75, "Cl": -0.84}, "charges_of_unlike_sites_e": {"Y1": 0.82, "Y2": 1.52}, "mean_basin_volumes_Å3": {"Y": 22.5, "Br": 33.2, "Cl": 26.6}}, "structure": {"cell": {"a": 15.472, "b": 3.896, "c": 10.313, "beta": 117.35}, "sites": [["Y", "4i", 0.0887, 0, 0.4524], ["Y", "4i", 0.3655, 0, 0.2137], ["Br", "4i", 0.1557, 0, 0.0154], ["Br", "4i", 0.4461, 0, 0.772], ["Cl", "4i", 0.2767, 0, 0.3889]], "relaxed_in": "r²SCAN+rVV10", "starting_structure": "a calculated one from the Open Quantum Materials Database"}, "ground_state": {"method": "r²SCAN+rVV10", "program": "our DFT code", "energy_above_hull_meV_per_atom": 0, "magnetic_order": "none"}, "notes_on_the_results": {"notes": ["The remaining notes are on the crystal's structure and ground state.", "The crystal's strongest bonds, judged by their lengths, formed layers before its relaxation, and now form a three-dimensional network.", "At its size, the gap in r²SCAN+rVV10 is typically 20 to 40% too narrow, by our tests, and can be under half the real one."]}, "run_times": {"this_property": ["Our DFT code, r²SCAN+rVV10 single point with Bader charges (10 atoms, 144 k-points): 11 s on 16 vCPUs (Intel Xeon)."]}}